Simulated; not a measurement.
{"formula": "CsKHfO3", "space_group": "Cmcm", "property": "electric field gradients and quadrupole couplings", "method": {"name": "r²SCAN", "program": "dft", "known_error": "In our tests on 74 crystals, 83 quadrupole couplings of various elements lay typically 10% from the measured ones, and within 25% four times in five, though small ones can be far off."}, "notes": ["The gradients are for atoms at rest. Vzz is the tensor's principal value of largest size. A coupling is the size of eQVzz/h, for the isotope's tabulated quadrupole moment Q (Stone, IAEA, INDC(NDS)-0833, 2021). A site's number counts its element's sites in the structure's order.", "Spin–orbit coupling is left out, which can move the gradients at and beside Hf. In our tests it moved some heavy elements' by next to nothing, and Bi's in Bi₂Se₃ by over half.", "The remaining notes are on the crystal's structure and ground state.", "The gap in r²SCAN is typically 20 to 30% too narrow, by our tests."], "caution": "Some of these results are doubtful; see the notes after them.", "values": {"sites": {"Cs": {"Vzz_1e21_V_per_m2": 11.9, "asymmetry": 0.5, "isotope": "133Cs", "quadrupole_coupling_size_MHz": 0.985, "highest_NQR_line_MHz": 0.206}, "K": {"Vzz_1e21_V_per_m2": -2.1, "asymmetry": 0.71, "Vzz_axis": "along a", "isotope": "39K", "quadrupole_coupling_size_MHz": 3.06, "highest_NQR_line_MHz": 1.65}, "Hf": {"Vzz_1e21_V_per_m2": -16.0, "asymmetry": 0.77, "isotope": "177Hf", "quadrupole_coupling_size_MHz": 1303, "highest_NQR_line_MHz": 262}, "O1": {"Vzz_1e21_V_per_m2": 1.33, "asymmetry": 1.0, "isotope": "17O", "quadrupole_coupling_size_MHz": 0.824, "highest_NQR_line_MHz": 0.218}, "O2": {"Vzz_1e21_V_per_m2": -1.34, "asymmetry": 0.89, "isotope": "17O", "quadrupole_coupling_size_MHz": 0.832, "highest_NQR_line_MHz": 0.224}}}, "structure": {"cell": {"a": 6.488, "b": 12.452, "c": 5.928}, "sites": [["Cs", "4c", 0, 0.2387, 0.25], ["K", "4c", 0, 0.9172, 0.25], ["Hf", "4c", 0, 0.5498, 0.25], ["O", "4c", 0, 0.7033, 0.25], ["O", "8e", 0.2971, 0, 0]], "relaxed_in": "r²SCAN", "starting_structure": "a calculated one, made by putting other elements into a structure from the Materials Project or the Crystallography Open Database and relaxing it with the learned potential PET-OMat"}, "ground_state": {"method": "r²SCAN", "program": "dft", "energy_above_hull_meV_per_atom": 0, "magnetic_order": "none"}, "notes_on_the_results": {"notes": ["Where the asymmetry is near 1, Vzz's sign and axis say little."]}, "run_times": {"this_property": ["r²SCAN single point with electric field gradients (12 atoms, 200 k-points): 17 s on 4 vCPUs (Intel Xeon)."]}}